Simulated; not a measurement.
{"formula": "Ta2CrPt9", "space_group": "P4/mmm", "property": "relaxed structure and formation energy", "method": {"name": "r²SCAN", "program": "our DFT code", "known_error": "On magnetic metals in our tests, it missed measured formation enthalpies by 0.08 eV per atom and volumes by 2% on average. Its competing phases and elements may have used any of our builds. Put on one zero, their energies agreed within 0.13 meV per atom in nine of ten, but about one magnetic run in fifty ended in another state."}, "notes": ["A learned potential took the relaxation's first steps, and DFT finished it. No distortion of lower symmetry was looked for, except any that an order of spins or orbitals brings, so the crystal may be unstable against one.", "The values with spin–orbit coupling rest on a further run, with no atom moved and the spins started along c. All the others leave it out. In our tests on six compounds, our DFT code and VASP differed by 0.01 eV per atom on average in the coupling's effect on the formation energy.", "The hull is built from a list of measured and predicted phases of these elements, in the same method. Most of those were relaxed by a learned potential and then loosely by DFT, which in a few left the potential's cell as it was.", "In our tests the cohesive energies of 22 transition metals missed by 0.4 eV per atom on average, and a compound carries its elements' errors in proportion.", "The states at the Fermi level are averaged over about 0.1 eV.", "A label such as Pt1 counts that element's sites, in the structure's order.", "The formation energy is relative to bcc Ta, antiferromagnetic bcc Cr and fcc Pt.", "Our list of phases has no other structure of this formula, so none was compared.", "r²SCAN puts the magnetic metals Cr, Fe and Co too low in energy beside many of their compounds, so one that has been made can seem unstable, most of all where that element is among its competing phases. In our tests, the formation energies of CoSb, Co₂P, Zr₂Co, HfCo₂, FeGe, FeSi and Cr₃Si lay about 0.1 to 0.2 eV per atom above measured ones, but those of Pt's alloys with Cr or Fe (CrPt₃, FePt, FePt₃ and Fe₃Pt) lay about as far below.", "r²SCAN can give a metal moments that are too large, or that the real one lacks, and can choose the wrong order."], "caution": "Some of these results are doubtful; see the notes after them.", "structure": {"cell": {"a": 3.959, "c": 11.841}, "sites": [["Ta", "2g", 0, 0, 0.3254], ["Cr", "1a", 0, 0, 0], ["Pt", "1c", 0.5, 0.5, 0], ["Pt", "2e", 0, 0.5, 0.5], ["Pt", "2h", 0.5, 0.5, 0.3358], ["Pt", "4i", 0, 0.5, 0.1708]], "relaxed_in": "r²SCAN", "before_relaxation": {"source": "a calculated one from the Alexandria database", "space_group": "P4/mmm", "cell": {"a": 3.987, "c": 11.908}, "sites": [["Ta", "2g", 0, 0, 0.3256], ["Cr", "1a", 0, 0, 0], ["Pt", "1c", 0.5, 0.5, 0], ["Pt", "2e", 0, 0.5, 0.5], ["Pt", "2h", 0.5, 0.5, 0.3354], ["Pt", "4i", 0, 0.5, 0.17]]}}, "values": {"formation_energy_eV_per_atom": -0.619, "energy_above_hull_meV_per_atom": 19, "cohesive_energy_eV_per_atom": 6.5, "band_gap_eV": 0.0, "states_at_fermi_level_per_eV_per_atom": 0.25, "unenhanced_sommerfeld_coefficient_mJ_per_K2_per_mol_of_atoms": 0.6, "density_g_per_cm3": 19.41, "volume_Å3_per_atom": 15.47, "magnetic_order": "ferromagnetic", "kind_of_order_is_decided_in_this_method": false, "net_moment_μB_per_formula_unit": 4.2, "formation_energy_with_spin_orbit_eV_per_atom": -0.6, "band_gap_with_spin_orbit_eV": 0.0, "states_at_fermi_level_with_spin_orbit_per_eV_per_atom": 0.27, "dimensions_of_bonding": 3, "is_polar": false, "nearest_neighbours_Å": {"Ta–Pt": 2.7, "Pt–Pt": 2.77, "Cr–Pt": 2.8}, "neighbours": {"Ta": "12 Pt (4 at 2.70, 4 at 2.80 and 4 at 2.86 Å) [cuboctahedron]", "Cr": "12 Pt (4 at 2.80 and 8 at 2.83 Å) [cuboctahedron]", "Pt1": "4 Cr at 2.80 Å and 8 Pt at 2.83 Å [cuboctahedron]", "Pt2": "8 Pt (4 at 2.77 and 4 at 2.80 Å) and 4 Ta at 2.86 Å [cuboctahedron]", "Pt3": "8 Pt (4 at 2.77 and 4 at 2.78 Å) and 4 Ta at 2.80 Å [cuboctahedron]", "Pt4": "2 Ta at 2.70 Å, 8 Pt (2 at 2.78, 4 at 2.80 and 2 at 2.83 Å) and 2 Cr at 2.83 Å [cuboctahedron]"}, "shortest_distances_of_other_pairs_Å": {"Ta–Cr": 3.85, "Ta–Ta": 3.96, "Cr–Cr": 3.96}, "lowest_mixture_of_other_formulas": [{"formula": "TaCrPt6", "space_group": "P4/mmm", "share_of_atoms": 0.667, "formation_energy_eV_per_atom": -0.573, "structure_is_from": "Alexandria"}, {"formula": "TaPt3", "space_group": "P2_1/m", "share_of_atoms": 0.333, "formation_energy_eV_per_atom": -0.769, "structure_is_from": "the Materials Project"}], "energy_above_that_mixture_meV_per_atom": 19}, "notes_on_the_results": {"notes": ["The magnetic order is undecided, since the lowest states are too close to rank with confidence."]}, "run_times": {"relaxation_and_ground_state": ["The learned potential PET-OMat, first guess at the structure, which DFT may not use (12 atoms): 9 s on 4 vCPUs (Intel Xeon).", "Our DFT code, r²SCAN single point, 3 runs (12 atoms, spin-polarised): from 11 s (50 k-points) to 26 s (256 k-points, light settings) on 4 vCPUs, summing to 49 s.", "Our DFT code, r²SCAN single point, 9 runs (spin-polarised): from 10 s (12 atoms, 486 k-points) to 43 s (24 atoms, 324 k-points) on 16 vCPUs (AMD EPYC), summing to 2.8 min.", "Our DFT code, r²SCAN relaxation (12 atoms, 196 k-points, spin-polarised, 5 steps): 16 s on 16 vCPUs (AMD EPYC).", "Our DFT code, r²SCAN single point with band energies (12 atoms, 648 k-points, bands at 126 k-points, spin-polarised): 25 s on 16 vCPUs (AMD EPYC).", "Our DFT code, r²SCAN single point with density of states (12 atoms, 128 k-points, 1,024-point k-mesh for the density of states, spin-polarised): 13 s on 16 vCPUs (AMD EPYC).", "Our DFT code, r²SCAN+SOC single point with density of states (12 atoms, 128 k-points, 1,024-point k-mesh for the density of states): 39 s on 16 vCPUs (AMD EPYC).", "Together these used 73 vCPU-minutes."]}}